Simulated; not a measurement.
{"formula": "ZrCoRuIn", "space_group": "F-43m", "property": "relaxed structure and formation energy", "method": {"name": "r²SCAN", "program": "dft", "known_error": "On magnetic metals in our tests, it missed measured formation enthalpies by 0.08 eV per atom and volumes by 2% on average. Its competing phases and elements may have used any of our builds. Put on one zero, their energies agreed within 0.13 meV per atom in nine of ten, but about one magnetic run in fifty ended in another state."}, "notes": ["A learned potential took the relaxation's first steps, and DFT finished it. No distortion of lower symmetry was looked for, except any that an order of spins or orbitals brings, so the crystal may be unstable against one.", "The hull is built from a list of measured and predicted phases of these elements, in the same method. Most of those were relaxed by a learned potential and then loosely by DFT, which in a few left the potential's cell as it was.", "In our tests the cohesive energies of 22 transition metals missed by 0.4 eV per atom on average, and a compound carries its elements' errors in proportion.", "The states at the Fermi level are averaged over about 0.1 eV.", "Our list of phases has no other structure of this formula, so none was compared.", "r²SCAN puts the magnetic metals Cr, Fe and Co too low in energy beside many of their compounds, so one that has been made can seem unstable, most of all where that element is among its competing phases. In our tests, the formation energies of CoSb, Co₂P, Zr₂Co, HfCo₂, FeGe, FeSi and Cr₃Si lay about 0.1 to 0.2 eV per atom above measured ones, but those of Pt's alloys with Cr or Fe (CrPt₃, FePt, FePt₃ and Fe₃Pt) lay about as far below.", "r²SCAN can give a metal moments that are too large, or that the real one lacks, and can choose the wrong order."], "values": {"formation_energy_eV_per_atom": -0.349, "energy_above_hull_meV_per_atom": 66, "cohesive_energy_eV_per_atom": 5.13, "band_gap_eV": 0.0, "states_at_fermi_level_per_eV_per_atom": 0.12, "unenhanced_sommerfeld_coefficient_mJ_per_K2_per_mol_of_atoms": 0.28, "density_g_per_cm3": 9.39, "volume_Å3_per_atom": 16.19, "magnetic_order": "antiferromagnetic", "kind_of_order_is_decided_in_this_method": true, "net_moment_μB_per_formula_unit": 0.0, "dimensions_of_bonding": 3, "is_polar": false, "nearest_neighbours_Å": {"Co–In": 2.76, "Zr–Co": 2.76, "Zr–Ru": 2.76}, "neighbours": {"Zr": "4 Ru at 2.76 Å, 4 Co at 2.76 Å and 6 In at 3.19 Å", "Co": "4 Zr at 2.76 Å, 4 In at 2.76 Å and 6 Ru at 3.19 Å", "Ru": "4 Zr at 2.76 Å, 4 In at 2.76 Å and 6 Co at 3.19 Å", "In": "4 Co at 2.76 Å, 4 Ru at 2.76 Å and 6 Zr at 3.19 Å"}, "lowest_mixture_of_other_formulas": [{"formula": "Zr3Ru4In", "space_group": "R-3m", "share_of_atoms": 0.429, "formation_energy_eV_per_atom": -0.633, "structure_is_from": "Alexandria"}, {"formula": "Co2ZrIn", "space_group": "Fm-3m", "share_of_atoms": 0.357, "formation_energy_eV_per_atom": -0.304, "structure_is_from": "the Materials Project"}, {"formula": "RuIn3", "space_group": "P4_2/mnm", "share_of_atoms": 0.143, "formation_energy_eV_per_atom": -0.243, "structure_is_from": "the Materials Project"}, {"formula": "Co", "share_of_atoms": 0.071}], "energy_above_that_mixture_meV_per_atom": 66}, "structure": {"cell": {"a": 6.375}, "sites": [["Zr", "4a", 0, 0, 0], ["Co", "4c", 0.25, 0.25, 0.25], ["Ru", "4d", 0.75, 0.75, 0.75], ["In", "4b", 0.5, 0.5, 0.5]], "relaxed_in": "r²SCAN", "before_relaxation": {"source": "a calculated one from the Open Quantum Materials Database", "space_group": "F-43m", "cell": {"a": 6.398}, "sites": [["Zr", "4a", 0, 0, 0], ["Co", "4c", 0.25, 0.25, 0.25], ["Ru", "4d", 0.75, 0.75, 0.75], ["In", "4b", 0.5, 0.5, 0.5]]}}, "notes_on_the_results": {"notes": ["The formation energy is relative to ω-Zr (lower in r²SCAN than its usual form), ferromagnetic fcc Co (lower in r²SCAN than its usual form), hcp Ru and tetragonal In.", "It has no gap, as the valence and conduction bands overlap, by at least 0.22 eV."]}, "run_times": {"relaxation_and_ground_state": ["The learned potential PET-OMat, first guess at the structure, which DFT may not use (4 atoms): 9 s on 4 vCPUs (AMD EPYC).", "r²SCAN single point, 8 runs: from 6 s (4 atoms, 8×8×8 k-mesh, light settings) to 36 s (16 atoms, 128 k-points, spin-polarised, light settings) on 4 vCPUs (AMD EPYC), summing to 2.1 min.", "r²SCAN single point (8 atoms, 864 k-points, spin-polarised): 14 s on 16 vCPUs (AMD EPYC).", "r²SCAN relaxation (4 atoms, 9×9×9 k-mesh, spin-polarised, 4 steps): 15 s on 4 vCPUs (AMD EPYC).", "r²SCAN relaxation, 2 runs (spin-polarised): 13 s (8 atoms, 338 k-points, 5 steps) and 14 s (4 atoms, 15×15×15 k-mesh, 4 steps) on 16 vCPUs (AMD EPYC).", "r²SCAN single point with band energies, 4 runs (8 atoms, 864 k-points, spin-polarised): from 14 s (bands at 7 k-points) to 42 s (bands at 663 k-points) on 16 vCPUs (AMD EPYC), summing to 1.7 min.", "Together these used 48 vCPU-minutes."]}}